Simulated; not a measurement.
{"formula": "NaTlCaO3", "space_group": "P2_1/m", "property": "refractive index and optical absorption", "method": {"name": "r²SCAN by independent particles, moved to HSE06's gap, without excitons, local fields, phonons or spin–orbit coupling", "program": "dft", "known_error": "In our tests on 54 crystals with direct gaps over 1.2 eV, it missed the refractive index measured below the gap by 3% on average, while Abbe numbers were about a quarter too high, and absorption near the edge was often only half the measured."}, "notes": ["If p, d or f levels of Tl form a band edge, spin–orbit coupling mixes them, which can brighten a weak or forbidden transition, though not one that parity forbids, and can shrink the spread between polarisations.", "The onsets share the error of HSE06's gap. In our tests on 150 semiconductors to which it gave 1 to 4 eV, HSE06 missed the measured gap by 0.3 eV on average, and was up to about 1 eV too narrow in ionic ones.", "The remaining notes are on the crystal's structure and ground state.", "The gap in r²SCAN is typically 20 to 30% too narrow, by our tests."], "structure": {"cell": {"a": 5.795, "b": 3.421, "c": 8.281, "beta": 90.42}, "sites": [["Na", "2e", 0.2466, 0.25, 0.0029], ["Tl", "2e", 0.5833, 0.25, 0.6807], ["Ca", "2e", 0.9186, 0.25, 0.3256], ["O", "2e", 0.261, 0.25, 0.5024], ["O", "2e", 0.579, 0.25, 0.1826], ["O", "2e", 0.9132, 0.25, 0.8133]], "relaxed_in": "r²SCAN", "starting_structure": "a calculated one from the Alexandria database"}, "values": {"refractive_index_at_long_wavelengths": 2.07, "electronic_permittivity": 4.27, "refractive_index_at_589_nm": 2.18, "refractive_index_at_589_nm_by_polarisation": {"at 17° from c": 2.13, "along b": 2.19, "at 17° from a": 2.23}, "birefringence_at_long_wavelengths": 0.08, "birefringence_at_589_nm": 0.092, "abbe_number": null, "onset_of_direct_absorption_at_1_per_μm_eV": 2.69, "onset_above_band_gap_eV": 0.47, "onset_of_direct_absorption_at_10_per_μm_eV": 3.28, "direct_absorption_at_589_nm_per_μm": 0, "efficiency_of_an_ideal_solar_cell_0.5_μm_thick_by_direct_absorption_percent": 7.9}, "ground_state": {"method": "r²SCAN", "program": "dft", "energy_above_hull_meV_per_atom": 25, "magnetic_order": "none"}, "notes_on_the_results": {"notes": ["Every transition is moved up by 0.81 eV, which makes the least direct gap 2.36 eV, as in HSE06. The band gap in HSE06 is 2.22 eV, and without phonons nothing is absorbed between the two.", "The transition across r²SCAN's least direct gap, at Γ, is forbidden or nearly so: its Kane energy 2|p|²/m is under 0.01 eV. The first transition at that point whose mean Kane energy is 1 eV or more lies 0.33 eV higher.", "Direct absorption that is under 1 per μm, but can still matter in a thick piece, begins at the least direct gap of 2.36 eV.", "Some polarisation reaches 1 per μm at 2.67 eV, and at 2.77 eV all of them do, a spread of 0.10 eV. The first polarisation lies at 9° from a and the last at 17° from c, 82° apart.", "Up to 9 eV, the mean ε₂, smoothed by 0.1 eV, has peaks of 3.2 at 5.0 eV, 4.7 at 7.1 eV and 4.0 at 8.7 eV.", "The mean index rises by 0.1422 from 656 to 486 nm, for an Abbe number of 8.3, which doesn't count, since the crystal absorbs at or near those wavelengths.", "Sunlight (AM1.5G) offers 10.2 mA/cm² above the band gap of 2.22 eV, of which a film 500 nm thick on a mirror, with no reflection at its front, absorbs 4.5 by direct transitions. With only the radiative loss of a perfect absorber with that gap, a film's efficiency would be 7.9%."]}, "run_times": {"this_property": ["HSE06 single point with band energies (12 atoms, 96 k-points, bands at 4 k-points): 27 s on 16 vCPUs (Intel Xeon).", "r²SCAN single point with independent-particle optics (12 atoms, 96 k-points, 96 bands, k·p interpolation between the k-points): 61 s on 4 vCPUs (Intel Xeon).", "r²SCAN single point with independent-particle optics (12 atoms, 96 k-points, 1 k-point for the optics, 28 empty bands): 20 s on 4 vCPUs (Intel Xeon).", "Together these used 13 vCPU-minutes."]}}